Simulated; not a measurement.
{"material": "amorphous In₅₀Hf₃₀Ga₂₀ oxide", "nominal_atomic_percent": {"Ga": 7.55, "Hf": 11.32, "In": 18.87, "O": 62.26}, "how_its_cells_were_made": "The learned potential PET-MAD-S 1.6 cooled 6 melts of about 98 atoms (starting temperature 3800 to 4500 K) at 87 to 250 K/ps, with its pressure corrected to DFT's, to 45% of their starting temperature, and then to 300 K in a few ps. VASP, in r²SCAN+rVV10 without spin, then relaxed each glass's atoms and volume at 0 K. Springs kept the hot anions from pairing. So fast a quench leaves more disorder than a real glass has, and the composition may really crystallise or unmix.", "cell": "Number 6 of 6. One cell's values scatter about the glass's.", "atoms_in_the_cell": {"Ga": 8, "Hf": 11, "In": 18, "O": 61}, "structure": {"method": "A learned potential's quench, last relaxed in r²SCAN+rVV10 by our DFT code.", "cubic_cell_side_angstrom": 10.81, "positions_angstrom": {"Ga": [[8.08, 0.78, 8.21], [2.47, 1.16, 10.72], [1.33, 6.51, 5.86], [6.46, 9.24, 6.2], [8.97, 6.11, 0.19], [4.77, 5.09, 0.84], [8.36, 4.25, 5.29], [4.98, 4.07, 4.81]], "Hf": [[3.12, 10.02, 2.15], [6.8, 6.54, 3.54], [4.65, 1.37, 7.53], [3.93, 5.12, 8.25], [9.94, 7.21, 3.02], [5.77, 10.72, 10.17], [0.51, 10.49, 8.23], [4.49, 6.94, 5.82], [9.85, 2.14, 0.13], [9.41, 9.6, 10.76], [3.84, 8.51, 8.53]], "In": [[6.78, 3.52, 10.0], [7.02, 7.23, 8.94], [7.76, 3.5, 2.5], [9.49, 4.13, 8.17], [6.83, 1.36, 5.13], [1.44, 4.48, 0.32], [2.79, 6.49, 3.07], [0.12, 0.12, 2.76], [2.35, 9.61, 5.66], [2.88, 1.74, 4.63], [10.18, 1.48, 5.63], [5.94, 8.24, 1.2], [7.74, 10.47, 2.85], [1.02, 7.05, 9.09], [4.61, 2.11, 1.98], [0.56, 3.99, 3.44], [9.17, 7.18, 6.31], [1.56, 3.0, 8.17]], "O": [[7.78, 10.5, 9.73], [10.13, 8.83, 1.79], [0.23, 3.13, 1.47], [1.53, 0.07, 1.12], [1.94, 1.05, 8.96], [8.01, 5.35, 9.54], [3.07, 5.41, 1.33], [8.22, 7.84, 10.61], [4.07, 0.33, 0.55], [3.52, 0.53, 6.12], [6.68, 10.19, 4.67], [8.7, 5.83, 1.99], [3.96, 8.24, 2.17], [2.8, 7.65, 9.92], [9.38, 3.64, 3.88], [8.37, 5.23, 6.83], [1.8, 5.06, 4.78], [1.97, 9.09, 7.71], [5.27, 2.47, 5.84], [4.32, 10.5, 8.73], [6.35, 7.51, 5.23], [3.61, 3.09, 7.86], [2.85, 6.62, 7.22], [6.39, 10.26, 1.25], [4.0, 0.57, 3.25], [0.69, 6.07, 2.57], [9.53, 0.2, 7.33], [0.08, 6.38, 7.32], [10.74, 5.98, 10.56], [1.77, 9.87, 3.61], [3.81, 3.3, 3.61], [9.38, 0.19, 4.12], [4.59, 8.91, 6.51], [10.62, 8.83, 9.33], [7.54, 8.25, 2.75], [6.02, 6.24, 1.55], [8.3, 2.49, 6.03], [2.12, 4.91, 9.13], [5.16, 4.91, 9.84], [0.92, 1.95, 4.01], [4.71, 5.96, 3.97], [5.17, 6.89, 8.01], [5.72, 1.8, 9.38], [0.06, 3.34, 9.63], [2.72, 7.63, 4.9], [6.78, 4.42, 4.2], [8.34, 3.3, 0.59], [5.81, 3.59, 1.25], [6.54, 0.34, 7.19], [9.25, 0.5, 1.35], [4.8, 4.99, 6.39], [10.77, 7.62, 4.92], [2.94, 2.79, 0.55], [0.95, 0.26, 6.29], [0.06, 3.2, 6.8], [7.78, 8.37, 7.32], [10.35, 0.46, 9.89], [8.4, 2.45, 9.0], [8.63, 6.31, 4.44], [5.56, 8.61, 9.94], [6.79, 1.7, 3.02]]}}, "density": {"method": "The volume that VASP's r²SCAN+rVV10 gave after the learned potential's quench.", "known_error": "It was 4% from the measured density (root mean square) in 45 oxide glasses and dense films.", "g_per_cm3": 7.31}, "thermal_conductivity": {"method": "Calculated by the harmonic theory of Allen and Feldman, in r²SCAN+rVV10 without spin, by our plane-wave PAW DFT code. That relaxed the cell's atoms again at its volume, to 0.003 eV/Å, and found its force constants by perturbation theory, at 500 eV and Γ. They were interpolated to 4×4×4 wavevectors, with the long-ranged forces of the Born charges. A mode's diffusivity sums its couplings to the others by the heat flux, and we gave that sum's delta function a Gaussian's standard deviation of 1 meV, which is four spacings of the lower half of the modes. The modes have Bose–Einstein statistics, and the structure is frozen at every temperature. Anharmonicity, the long free paths of sound waves, any electrons' heat and a film's interfaces are left out.", "known_error": "It usually reads low, and it failed its check on films. For about 55 bulk oxide glasses at room temperature, it gave a median 0.8 of the measured value, and 0.65 to 1.1 for eight in ten. About a quarter of those were measured as diffusivities, which we multiplied by our own heat capacities. For 19 oxide and nitride films the median was 0.8 too, but that range was 0.5 to 1.6, and it predicted the changes between one laboratory's films no better than assuming none. In–Zn and In–Ga–Zn oxides read 0.45 to 0.75, and no oxide of Hf or Zr could be checked. Other temperatures are nearly unchecked, and the cold values can be much lower still, as Si₃N₄'s was at 100 K.", "at_300_k_w_per_m_k": 0.761, "along_x_y_and_z_at_300_k_w_per_m_k": [0.773, 0.749, 0.76], "by_temperature_w_per_m_k": {"100 K": 0.408, "150 K": 0.543, "200 K": 0.641, "250 K": 0.711, "300 K": 0.761, "400 K": 0.822, "500 K": 0.855, "600 K": 0.875}}, "dielectric_response": {"method": "Perturbation theory in r²SCAN+rVV10 by our DFT code, on a shifted 2×2×2 mesh, with the ions' part from the harmonic modes at Γ. One soft mode can dominate that part in a cell.", "known_error": "These weren't themselves checked against measurements. In 356 oxide cells both constants were a median 2% above those of a method in VASP, whose static constant erred by about 25% against measured oxides. That one was 1.6 to 1.8 times too high for five of nine films with much La or Zr, and only 0.4 to 0.6 of the four highest measured constants, those of Nb₂O₅, SrTa₂O₆, LaLuO₃ and a bismuth borate.", "electronic_dielectric_constant": 4.16, "static_dielectric_constant": 16.0, "mean_born_charges_e": {"Ga": 3.01, "Hf": 4.71, "In": 3.31, "O": -2.22}}, "notes_on_the_results": {"remarks": ["1 of the 6 melts showed Bragg peaks at first, and ended amorphous only when cooled again, faster."]}, "run_times": ["r²SCAN+rVV10 relaxation, perturbation theory with a field and Allen–Feldman sums in our DFT code (98 atoms): 739 s on 16 vCPUs (AMD EPYC)."]}